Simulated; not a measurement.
{"material": "amorphous Y₅₅Zr₂₅Al₂₀ oxide", "family": "amorphous high-κ oxides", "design": {"base": "Y", "second": "Zr", "second_percent": 25, "third": "Al", "third_percent": 20, "fourth": null, "fourth_percent": 0, "nitrogen": 0}, "nominal_atomic_percent": {"Al": 7.62, "O": 61.9, "Y": 20.95, "Zr": 9.52}, "method": "One cell of this glass, which learned potentials quenched from the melt and DFT then relaxed. One cell's values scatter about the glass's. Springs kept the hot anions from pairing. So fast a quench leaves more disorder than a real glass has, and the composition may really crystallise or unmix. VASP then calculated the cells in r²SCAN+rVV10 at one k-point, without spin. A cell counts as relaxed if no force is over 0.15 eV/Å. A learned potential proposes how the ions follow a strain or a field, and directions in which it slides are pinned. That can leave one cell's modulus a fifth too high. The moduli are Voigt's averages, an upper bound. Neighbours are counted within 1.32 times the cation's usual distance to its three nearest anions, and their means are over the cations. The mean bond length averages each kind of bond's median. The formation energy is from the elements' crystals and molecules, whose runs had their own cutoff and k-meshes, with no correction. The electrons' responses are plain r²SCAN's. The spectrum is of independent electrons on a finer mesh, with the empty bands raised by HSE06's shift. Tauc's line is fitted where α is 30,000 to 200,000 per cm, and no gap is given where it ends well below the cells' lowest transitions. The index is at 633 nm, from ε∞ in a finite field, with that spectrum's dispersion.", "check_against_measurements": {"summary": "Against measurements on dense films and bulk glasses of oxides and oxynitrides, this method's mean error, and its root-mean-square error in a change, were: density 1% low and 5% (45 cases); Young's modulus 18% low and 21% (29 cases); index 1% high and 3% (34 cases); dielectric constant κ 3% low and 37% (76 cases); Tauc gap 13% low and 23% (31 cases, and 1 with no value). Over amorphous materials of all sorts, they were 1% high and 2% for 50 bond lengths, and 1% high and 13% for 53 coordination numbers. No formation energy or thermal conductivity was compared.", "properties": {"density": {"bar": "met", "least_change_taken_as_resolved": "12%"}, "Young's modulus": {"bar": "missed, with an error in a change of 21% (23% among films), against a bar of 11% and 64% for predicting no change", "least_change_taken_as_resolved": "26%"}, "refractive index": {"bar": "missed, with an error in a change of 4.1% among films, against a bar of 3.5% and 19% for predicting no change", "least_change_taken_as_resolved": "7%"}, "dielectric constant κ": {"bar": "missed, with an error in a change of 37% (45% among films), against a bar of 15% and 90% for predicting no change", "least_change_taken_as_resolved": "57%"}, "Tauc gap": {"bar": "missed, with an error in a change of 23%, against a bar of 9% and 39% for predicting no change", "least_change_taken_as_resolved": "26%"}, "mean bond length": {"bar": "missed, with an error in a change of 2.7% among films, against a bar of 2% and 22% for predicting no change", "least_change_taken_as_resolved": "4%"}, "mean coordination number": {"bar": "missed, with an error in a change of 13% (15% among films), against a bar of 10% and 69% for predicting no change", "least_change_taken_as_resolved": "17%"}}}, "atoms_in_the_cell": {"Al": 8, "O": 60, "Y": 20, "Zr": 9}, "density_g_per_cm3": 4.897, "youngs_modulus_gpa": 148.445, "mean_coordination": 6.108, "mean_bond_length_angstrom": 2.182, "formation_energy_ev_per_atom": -3.695, "static_dielectric_constant": 16.881, "refractive_index": 1.97, "tauc_gap_ev": 5.428, "bulk_modulus_gpa": 128.12, "shear_modulus_gpa": 56.793, "electronic_dielectric_constant": 3.775, "hse06_gap_between_levels_at_gamma_ev": 4.944, "failures": [], "structure_from_the_learned_potential": {"cubic_cell_side_angstrom": 10.87, "positions_angstrom": {"Al": [[3.348, 6.254, 4.926], [7.245, 7.457, 8.416], [3.03, 10.859, 10.363], [1.705, 8.506, 0.089], [1.06, 10.215, 8.393], [5.913, 7.948, 5.686], [4.245, 3.115, 10.562], [6.556, 3.241, 1.817]], "O": [[9.198, 2.374, 7.192], [8.587, 0.366, 5.428], [9.655, 5.298, 5.673], [3.035, 4.805, 3.7], [5.453, 8.387, 8.372], [6.063, 6.418, 1.11], [3.802, 3.557, 8.883], [8.56, 7.449, 0.72], [0.696, 5.714, 7.721], [4.251, 10.712, 3.247], [6.249, 6.273, 9.34], [3.135, 1.887, 5.589], [3.188, 4.299, 0.593], [6.912, 7.724, 4.246], [8.927, 3.557, 10.08], [5.628, 1.661, 4.877], [5.178, 3.74, 2.789], [7.872, 4.379, 1.852], [3.525, 6.579, 8.826], [0.08, 5.0, 1.74], [1.233, 1.77, 1.486], [6.936, 0.97, 7.727], [0.504, 3.672, 4.197], [7.778, 9.164, 8.749], [0.797, 3.222, 6.798], [1.682, 6.827, 5.185], [5.662, 9.629, 6.063], [0.782, 3.556, 9.415], [6.023, 3.36, 0.039], [7.126, 7.08, 6.683], [0.527, 0.302, 6.912], [2.507, 10.066, 1.069], [3.933, 1.45, 0.078], [10.384, 9.635, 9.012], [9.16, 0.969, 9.509], [5.258, 8.76, 1.693], [9.76, 0.591, 1.349], [0.094, 9.194, 0.749], [4.078, 7.181, 3.578], [9.187, 6.854, 3.349], [1.629, 0.787, 9.428], [3.183, 4.717, 6.138], [8.728, 2.668, 4.226], [8.779, 6.367, 8.743], [4.519, 6.952, 6.104], [7.667, 9.771, 1.93], [6.743, 0.446, 10.261], [3.934, 0.051, 7.613], [3.01, 9.411, 5.097], [0.025, 0.166, 3.918], [9.742, 8.412, 6.196], [2.322, 9.29, 9.498], [6.874, 1.58, 2.112], [6.89, 3.671, 8.113], [0.728, 7.045, 10.36], [4.622, 9.955, 10.24], [1.317, 8.745, 7.303], [2.939, 7.417, 0.936], [5.801, 4.223, 5.716], [1.279, 8.775, 3.014]], "Y": [[9.864, 4.224, 8.106], [9.017, 10.754, 7.471], [10.586, 7.174, 1.646], [10.573, 7.566, 8.373], [8.443, 0.62, 3.266], [2.002, 5.322, 9.695], [4.774, 7.692, 10.394], [10.692, 2.076, 10.585], [4.268, 5.648, 2.017], [3.409, 8.407, 7.404], [9.421, 4.498, 3.358], [2.394, 2.147, 7.761], [5.52, 0.1, 1.266], [10.56, 1.851, 5.449], [7.737, 5.419, 10.704], [5.095, 5.092, 7.701], [0.824, 9.199, 5.208], [1.659, 3.692, 2.31], [8.873, 9.948, 10.741], [7.306, 2.496, 6.065]], "Zr": [[0.677, 10.751, 2.046], [4.39, 3.35, 4.721], [8.7, 7.035, 5.332], [5.786, 10.364, 8.559], [4.327, 0.149, 5.34], [1.092, 4.956, 5.812], [7.099, 7.881, 2.197], [3.367, 8.918, 2.837], [7.47, 2.218, 9.401]]}}, "structure_relaxed_by_dft": {"cubic_cell_side_angstrom": 10.858, "positions_angstrom": {"Al": [[3.348, 6.242, 4.926], [7.231, 7.451, 8.403], [3.033, 10.848, 10.352], [1.707, 8.498, 0.094], [1.071, 10.201, 8.39], [5.9, 7.934, 5.664], [4.24, 3.117, 10.544], [6.537, 3.24, 1.811]], "O": [[9.194, 2.357, 7.187], [8.593, 0.362, 5.414], [9.638, 5.284, 5.674], [3.026, 4.82, 3.695], [5.449, 8.373, 8.352], [6.053, 6.413, 1.105], [3.799, 3.554, 8.868], [8.552, 7.442, 0.71], [0.693, 5.709, 7.723], [4.234, 10.719, 3.238], [6.241, 6.274, 9.335], [3.113, 1.886, 5.569], [3.185, 4.295, 0.586], [6.904, 7.689, 4.236], [8.924, 3.549, 10.073], [5.621, 1.659, 4.88], [5.15, 3.726, 2.776], [7.852, 4.382, 1.861], [3.526, 6.562, 8.819], [0.077, 4.98, 1.719], [1.228, 1.772, 1.493], [6.933, 0.971, 7.715], [0.508, 3.677, 4.183], [7.765, 9.154, 8.745], [0.789, 3.227, 6.787], [1.689, 6.83, 5.206], [5.652, 9.613, 6.04], [0.794, 3.526, 9.381], [6.014, 3.364, 0.039], [7.113, 7.081, 6.672], [0.548, 0.31, 6.916], [2.507, 10.057, 1.068], [3.932, 1.45, 0.07], [10.38, 9.63, 9.011], [9.147, 0.963, 9.501], [5.25, 8.752, 1.7], [9.749, 0.591, 1.349], [0.095, 9.185, 0.741], [4.092, 7.175, 3.594], [9.187, 6.857, 3.347], [1.628, 0.78, 9.431], [3.18, 4.71, 6.13], [8.725, 2.668, 4.223], [8.761, 6.358, 8.724], [4.519, 6.931, 6.105], [7.657, 9.761, 1.929], [6.73, 0.449, 10.249], [3.925, 0.054, 7.608], [3.006, 9.391, 5.075], [0.042, 0.16, 3.919], [9.731, 8.404, 6.205], [2.327, 9.275, 9.491], [6.87, 1.584, 2.103], [6.888, 3.676, 8.107], [0.735, 7.041, 10.344], [4.618, 9.942, 10.229], [1.314, 8.739, 7.301], [2.932, 7.415, 0.956], [5.805, 4.23, 5.697], [1.264, 8.75, 3.005]], "Y": [[9.837, 4.218, 8.085], [9.026, 10.743, 7.462], [10.583, 7.167, 1.642], [10.557, 7.562, 8.366], [8.432, 0.621, 3.257], [1.991, 5.304, 9.672], [4.766, 7.689, 10.385], [10.68, 2.072, 10.573], [4.256, 5.654, 2.015], [3.399, 8.372, 7.397], [9.41, 4.498, 3.355], [2.374, 2.143, 7.758], [5.507, 0.101, 1.273], [10.563, 1.848, 5.432], [7.732, 5.412, 10.693], [5.091, 5.093, 7.692], [0.818, 9.188, 5.205], [1.666, 3.684, 2.306], [8.858, 9.937, 10.731], [7.303, 2.495, 6.055]], "Zr": [[0.681, 10.733, 2.043], [4.384, 3.348, 4.715], [8.686, 7.028, 5.332], [5.78, 10.355, 8.548], [4.309, 0.154, 5.333], [1.081, 4.954, 5.807], [7.098, 7.863, 2.193], [3.364, 8.908, 2.848], [7.462, 2.211, 9.392]]}}, "run_times": ["melt and quench on the learned potential PET-MAD-S 1.6 (with VASP's single points, to correct its pressure), 6 runs (97 to 100 atoms): 4,149 to 9,472 s each on 4 vCPUs (AMD EPYC, Intel Xeon).", "r²SCAN+rVV10 relaxation in VASP, 6 runs (97 to 100 atoms): 246 to 527 s each on 16 vCPUs (AMD EPYC, Intel Xeon).", "r²SCAN response to a field in VASP, 4 runs (97 to 100 atoms): 1,371 to 2,476 s each on 16 vCPUs (AMD EPYC, Intel Xeon).", "r²SCAN+rVV10 force constants in VASP, 4 runs (97 to 100 atoms): 572 to 914 s each on 16 vCPUs (AMD EPYC, Intel Xeon).", "r²SCAN+rVV10 elastic constants in VASP, 6 runs (97 to 100 atoms): 597 to 1,065 s each on 16 vCPUs (AMD EPYC, Intel Xeon).", "HSE06 levels in VASP, 4 runs (97 to 100 atoms): 303 to 348 s each on 16 vCPUs (AMD EPYC).", "r²SCAN optical spectrum in VASP, 4 runs (97 to 100 atoms): 469 to 873 s each on 16 vCPUs (AMD EPYC, Intel Xeon)."]}